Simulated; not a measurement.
{"series": "addition to dangling bonds, as the crystal changes (reaction: SiH₂(g) → SiH₂*; face: (001)-2×1; cover of the other sites: none; site: neighbouring atoms of two dimers in one row)", "what_changes": "the crystal", "about": "These values are gathered from the members' own records, and the series may have further members that aren't given here. A pair of members is compared in the methods that have both. The methods disagree on it if two put it in opposite orders, each by more than any stated margin, and it's otherwise too close to tell if one is within that margin. Signs are counted likewise. A percentage is null where the mean size is within the margin. Agreement between methods doesn't show that they're right.", "quantities": [{"quantity": "the reaction energy, in eV", "methods_and_checks": ["Plane-wave PAW DFT on slabs in the DFT code, with no zero-point terms. A learned potential proposed the structures, r²SCAN+rVV10 converged them, and any other method is a single point on those. This sort of step missed our check against measurements. Against the measured activation energy of acetylene's sticking on Si(001), with zero-point terms added and the lowest of our mechanisms, r²SCAN+rVV10 was 0.50 eV too low (311% of its size). On the same structures the error was 0.48 eV (302%) in HSE06-D3(BJ), 0.41 eV (255%) in rev-vdW-DF2, 0.01 eV (6%) in RPBE. An apparent activation energy of sticking is only a rough measure of the saddle's energy from the gas. RPBE has no dispersion term, so can put a state that dispersion binds, as it does a large adsorbed molecule, far too high. The methods' agreement is therefore also counted without it."], "members": [{"member": "Ge, at neighbouring atoms of two dimers in one row (bare Ge and bare Ge)", "note": "Its own record lists a doubt.", "r²SCAN+rVV10": -3.06, "HSE06-D3(BJ)": -3.01, "rev-vdW-DF2": -2.68, "RPBE": -2.33}, {"member": "Si, at neighbouring atoms of two dimers in one row (bare Si and bare Si)", "note": "Its own record lists a doubt.", "r²SCAN+rVV10": -3.68, "HSE06-D3(BJ)": -3.61, "rev-vdW-DF2": -3.11, "RPBE": -2.77}], "agreement": {"margin": 0.03, "all methods but RPBE": {"on_each_member's_sign": {"agree": 2, "disagree": 0}, "on_each_pair's_order": {"agree": 1, "disagree": 0}}, "all methods": {"on_each_member's_sign": {"agree": 2, "disagree": 0}, "on_each_pair's_order": {"agree": 1, "disagree": 0}}, "HSE06-D3(BJ) against r²SCAN+rVV10": {"on_each_member's_sign": {"agree": 2, "disagree": 0}, "on_each_pair's_order": {"agree": 1, "disagree": 0}, "mean_difference": 0.06, "mean_absolute_difference_as_percent_of_the_mean_size": 1.8, "mean_absolute_difference_in_changes_between_members_as_percent_of_their_mean_size": 3.2}, "rev-vdW-DF2 against r²SCAN+rVV10": {"on_each_member's_sign": {"agree": 2, "disagree": 0}, "on_each_pair's_order": {"agree": 1, "disagree": 0}, "mean_difference": 0.475, "mean_absolute_difference_as_percent_of_the_mean_size": 14.1, "mean_absolute_difference_in_changes_between_members_as_percent_of_their_mean_size": 30.6}, "RPBE against r²SCAN+rVV10": {"on_each_member's_sign": {"agree": 2, "disagree": 0}, "on_each_pair's_order": {"agree": 1, "disagree": 0}, "mean_difference": 0.82, "mean_absolute_difference_as_percent_of_the_mean_size": 24.3, "mean_absolute_difference_in_changes_between_members_as_percent_of_their_mean_size": 29.0}}}]}